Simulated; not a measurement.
{"title": "Electromigration: the electrons' wind on dissolved Si as it jumps into a vacancy of Ru", "method": "Plane-wave PAW DFT, at 570 eV with a Fermi–Dirac smearing of 0.1 eV and no spin–orbit coupling, in a cell of 72 sites at the cold lattice. r²SCAN relaxed this named jump's ends, from shaken starts, and its path, by a nudged elastic band of five images, and searched its start and top for lower electronic states. Other routes through the crystal weren't searched here. On a spline through that band, and with no further relaxation, 9 images (half of them by symmetry) gave self-consistent Hamiltonians on 6×6×6 k-points, which the program projected on s, p and d orbitals on 2×2×2. The highest energy is that of a parabola through the top three. The wind is from our own script, and not from that program. It sets each Hamiltonian into the infinite crystal, solves for the scattered waves at the Fermi level (broadened by 0.06 eV) to all orders, fills them as a current would with one relaxation time for all, and sums their work on the atom and its yielding neighbours. Between images it interpolates the Hamiltonians by a cubic, and takes more points of that wherever the force peaks. PBEsol, RPBE and LAK take the same path, scaled to each one's own volume of the crystal, and start from the same spin state. This is a jump in the bulk, whereas atoms in a thin line mostly move along its boundaries and faces. LAK's energies aren't given.", "our tests": "From cells of 64 sites to ones of 108 or 125, r²SCAN's K changed by 1 to 11% for the own atoms of Al, Cu and Mo, by 9 µΩ·cm (over half of a value near zero) for Rh's, and by 40% for Ni in NiAl. From about 100 sites to twice as many, it changed by 7% for that jump and by 4% for one of Al in CuAl2. Twice as many images changed it by 2% or less for Mn in Cu and Nb in Al3Nb, by 3 and 12 µΩ·cm (17% and nearly all, of values near zero) for Ir in IrAl and Rh in RhSi, and by 6 to 48% for Co in Cu, Rh, Ir, W and Co2Si, whose electronic state seems to switch on the way. A band of 11 images changed it by at most 5% in five crooked jumps, and twice the broadening raised Mo's by 11%. On unrelaxed jumps in PBEsol, a rough second route through the program's own linear response gave the force at the top within about 15% in Cu and Al and 35% in Mo. The single relaxation time is untested, and matters most where electrons and holes nearly cancel.", "lab check": "This method missed its lab check. Against 14 firmly measured effective charges times resistivities, nearly all in noble or simple metals, the main method had the wrong sign in 1 (sodium, whose cold cell distorted), and erred by a factor of 1.7 on average, with a wrong sign counted as tenfold. Against 14 less certain ones it had the wrong sign in 4, and the factor was 3.3. In transition metals its sign was wrong in 3 of 4. Most measurements include the direct force, and laboratories differ severalfold. We found none for Ru, Mo, Rh, Ir, W or a compound.", "host": {"formula": "Ru", "structure": "hcp", "space group": "P6_3/mmc (194)", "a, b and c in r²SCAN, Å": [2.705, 2.705, 4.264]}, "jump": {"sites": "from the Ru site to another", "length, Å": 2.64, "in units of a, b and c": [0.33, 0.67, 0.5], "its path, in r²SCAN": "With its copies this jump leads through the whole crystal."}, "result": {"about": "K is the current's work over the whole jump, divided by the jump's length, the charge e and the current density. It's negative where the atom is pushed along the electrons' flow, towards the anode, and K over the metal's resistivity is the wind's part of this jump's effective charge Z*. The field's direct force isn't in it. An element's measured Z* combines all the jumps that carry it through the crystal, and a solute's also has the flow of vacancies around it.", "the wind's coefficient K, in µΩ·cm, for a current along the jump": {"r²SCAN": 93, "PBEsol": 93, "RPBE": 95, "LAK": 93}, "K with the Fermi level 0.05 eV lower and higher, in r²SCAN": [94, 92], "direction": "As calculated, with the current along the jump, the wind pushes it against the electrons' flow in each method, and their range is 2% of their mean. K's real sign may be the opposite, since this method often had the wrong sign against the few, uncertain measurements in transition metals.", "K for other currents, over the jump's length in their direction, in r²SCAN": {"along c": 110, "across c": 60}, "the size of its mean force at 10 MA/cm², in r²SCAN, eV/µm": 0.093, "the highest energy over the start, with no current, eV": {"r²SCAN": 0.62, "PBEsol": 0.65, "RPBE": 0.56}, "rates": {"about": "The common logarithm of (kT/h) exp(−E/kT), per second, for this jump once the vacancy is there, with the highest energy as E. The prefactor is assumed, so it may be a power of ten or two off. In our tests, larger cells changed such barriers by up to 7%, or by up to about 2.5 powers of ten at 105 °C.", "105 °C": {"r²SCAN": 4.6, "PBEsol": 4.2, "RPBE": 5.4}, "400 °C": {"r²SCAN": 8.5, "PBEsol": 8.3, "RPBE": 9.0}}}, "along the path, in r²SCAN": {"the atom's progress along the jump at each image, Å": [0.02, 0.34, 0.66, 0.99, 1.32, 1.65, 1.98, 2.3, 2.62], "energy at each image, eV": [0.0, 0.13, 0.37, 0.56, 0.62, 0.56, 0.37, 0.13, 0.0], "K in each stretch between images, µΩ·cm": [262, 151, 26, -52, -53, 26, 151, 261], "its nearest atoms in r²SCAN, Å": {"at the start": ["2 Ru at 2.61", "2 Ru at 2.65", "2 Ru at 2.66", "1 Ru at 2.67", "2 Ru at 2.70", "2 Ru at 2.72"], "at the top": ["4 Ru at 2.37"]}, "the whole defect's resistivity, µΩ·cm per at.%": {"by our script, with Ziman's formula, along the jump": {"at the start": 10.8, "at the middle image": 11.0}, "at the start, as a mean over directions": {"by that formula": 12.1, "by the program's own solver, in r²SCAN": 12.0}}}, "series": ["The electrons' wind on dissolved Si in conductors for wiring", "The electrons' wind on atoms that jump 2.64 Å into a vacancy of Ru"], "structures, in r²SCAN": {"crystal": {"primitive vectors, Å": [[2.7045, 0.0, 0.0], [-1.3523, 2.3422, 0.0], [0.0, 0.0, 4.2635]], "atoms, Å": ["Ru 0 1.5615 1.0659", "Ru 1.3523 0.7807 3.1976"], "supercell, in primitive vectors": [[2, 4, 0], [-4, -2, 0], [0, 0, 3]]}, "the jump's two sites, Å": [[0.0, 1.5615, 1.0659], [0.0, 3.1229, 3.1976]], "the atom and its nearest at the start, from its first site": ["Si 0 0.01 0.022", "Ru -1.325 -0.745 2.135", "Ru 1.325 -0.745 2.135", "Ru 1.318 2.31 0.017", "Ru -1.319 2.31 0.017", "Ru -1.339 -0.779 -2.137", "Ru 1.339 -0.779 -2.137", "Ru 0 1.549 -2.158", "Ru -2.697 0.017 0.013", "Ru 2.697 0.018 0.013", "Ru 1.344 -2.356 0.001", "Ru -1.344 -2.356 0.001", "Ru 2.704 1.572 2.139", "Ru -2.704 1.572 2.139", "Ru 2.7 1.563 -2.116", "Ru -2.7 1.563 -2.116", "Ru 0 -3.126 2.138", "Ru 0 -3.132 -2.124", "Ru 0 0.036 4.269", "Ru 0 -0.003 -4.252"], "the atom and its nearest at the top, from its first site": ["Si 0 0.781 1.066", "Ru 1.375 2.368 -0.033", "Ru -1.375 -0.807 2.165", "Ru 1.375 -0.807 2.165", "Ru -1.375 2.368 -0.033", "Ru -2.678 0.011 -0.006", "Ru -2.678 1.55 2.138", "Ru 2.678 1.55 2.138", "Ru 2.678 0.011 -0.006", "Ru 0 0.025 4.281", "Ru 0 1.536 -2.149", "Ru 1.348 -2.345 -0.008", "Ru -1.348 3.907 2.14", "Ru 1.348 3.906 2.14", "Ru -1.348 -2.345 -0.008", "Ru -1.32 -0.77 -2.136", "Ru -1.32 2.331 4.268", "Ru 1.32 2.331 4.268", "Ru 1.32 -0.77 -2.136", "Ru 0 4.677 0.005", "Ru 0 -3.116 2.127"]}, "run_times": ["r²SCAN relaxation of the perfect crystal (2 atoms): 9 s on 8 vCPUs (AMD EPYC).", "r²SCAN relaxations and nudged elastic band in the DFT code (71 atoms): 2,559 s on 16 vCPUs (AMD EPYC).", "r²SCAN single points along a jump, with their models in local orbitals, in the DFT code (71 atoms): 3,007 s on 16 vCPUs (Intel Xeon 6975P-C).", "PBEsol stresses of the perfect crystal, for its volume, in the DFT code (2 atoms): 14 s on 8 vCPUs (AMD EPYC).", "PBEsol single points along a jump, with their models in local orbitals, in the DFT code (71 atoms): 1,911 s on 16 vCPUs (Intel Xeon 6975P-C).", "RPBE stresses of the perfect crystal, for its volume, in the DFT code (2 atoms): 15 s on 8 vCPUs (AMD EPYC).", "RPBE single points along a jump, with their models in local orbitals, in the DFT code (71 atoms): 2,382 s on 16 vCPUs (Intel Xeon 6975P-C).", "LAK stresses of the perfect crystal, for its volume, in the DFT code (2 atoms): 19 s on 8 vCPUs (AMD EPYC).", "LAK single points along a jump, with their models in local orbitals, in the DFT code (71 atoms): 2,691 s on 16 vCPUs (Intel Xeon 6975P-C).", "r²SCAN residual resistivity in the DFT code (71 atoms): 324 s on 16 vCPUs (AMD EPYC)."]}